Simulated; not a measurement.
{"reaction": "Ru(CO)4(CNMe) → Ru(CO)4 + CNMe", "what": "Loss of CNMe from tetracarbonyl(methyl isocyanide)ruthenium as a neutral molecule, in the gas", "ligands": {"CO": "carbonyl", "CNMe": "methyl isocyanide"}, "about": "Each species is calculated as one uncharged molecule in vacuum, in its lowest form found, whatever its form in a real solid, liquid or vapour. Molecules are chosen to fill series, and some have never been made.", "series": ["Loss of L from Ru(CO)4L as a neutral molecule, in the gas"], "method": {"program": "The DFT code, in Gaussian basis sets, with all electrons and scalar relativity (X2C).", "structures": "Shapes, conformers and spins were searched with the learned potential OrbMol-v2. The lowest few of each spin were then relaxed in PBE0-D3(BJ), which also gave the harmonic vibrations. That used x2c-TZVPPall on C and H, and the energies' basis on other atoms.", "energies": "Single points on those structures, each with a search for lower electronic states, in x2c-TZVPPall (quadruple zeta from K on) with added diffuse functions, and with no counterpoise correction. Open shells are unrestricted, and so is a singlet where that lowers it. Each species has the spin that is lowest in ωB97M-V, which is the main method. ωB97M(2) is a double hybrid. Its second-order term can fail badly for a partly filled d shell, above all in the first row.", "CCSD(T)": "On restricted Hartree–Fock orbitals, in x2c-TZVPPall, plus MP2's change on going to x2c-QZVPPall with added diffuse functions. Hf to Hg instead have cc-pwCVTZ-PP and cc-pwCVQZ-PP, with core potentials. The valence is correlated, with any shells just under it, and the rest is frozen. It isn't extrapolated to a complete basis.", "thermal_terms": "An ideal gas at 1 bar, of rigid rotors with PBE0-D3(BJ)'s unscaled harmonic vibrations. The entropy of modes under about 100 cm⁻¹ is damped by Grimme's formula. Only one conformer counts, so entropies and free energies of floppy molecules are rough. All the methods share these terms, and the spin–orbit shift.", "charges_and_bond_orders": "Intrinsic charges and spin populations come from the DFT code's own form of intrinsic atomic orbitals, and bond orders are Wiberg–Mayer indices in similar orbitals.", "spin_orbit_coupling": "Its shift is that of self-consistent two-component PBE0, in a triple-zeta basis with spin–orbit core potentials on heavy atoms. A light degenerate radical has its first-order lowering instead, and a free F, Cl or Br atom has its hydride's shift plus that lowering (an atom's from the DFT code's built-in PBE atom)."}, "check_against_measurements": "On 25 measured binding enthalpies of neutral ligands (mostly CO on transition metals, and amines and ethers on group 13), ωB97M-V is off by a mean of 13 kJ/mol (12%), and misses the marks that were set beforehand. Its changes between like molecules are 52% off, and 23 of the 27 clear ones have the right sign. The other methods' mean errors are PBE0-D3(BJ) 14% (a miss), r²SCAN-D4 17% (a miss), ωB97M(2) 27% (a miss), CCSD(T) 9.9% on 18. CCSD(T)'s leaves out 2 cases with a free Cu atom or opposed spins, withheld by a rule made after this check showed that such values can be far off.", "check_of_the_search": "Of 139 random reactions that were searched again, with 2.5 times the effort and other random starts, 0 of 263 species and 2 of 32 saddles came out over 4 kJ/mol lower. The largest fall in a barrier was 41 kJ/mol (13%). The reaction enthalpies moved by a mean of 0.1 kJ/mol (0.04%). That leaves out 1 whose repeat hadn't ended.", "products_less_reactants": {"enthalpy_at_298_K_kJ_per_mol": {"ωB97M-V": 150.5, "PBE0-D3(BJ)": 165.0, "r²SCAN-D4": 166.3, "ωB97M(2)": 166.8, "CCSD(T)": 154.0}, "agreement": "The 5 values agree on its sign. They span 16 kJ/mol, or 11% of ωB97M-V's.", "its_parts_kJ_per_mol": {"ωB97M-V electronic energy": 157.5, "spin–orbit shift": 0.0, "PBE0-D3(BJ) zero-point energy": -6.9, "heating to 298 K": 0.0}, "PBE0-D3(BJ)_entropy_at_298_K_J_per_mol_K": 157, "ωB97M-V_Gibbs_energy_at_1_bar_kJ_per_mol": {"298 K": 104, "500 K": 70, "700 K": 36}, "D3(BJ)_dispersion's_part_of_PBE0's_value_kJ_per_mol": 11.8}, "the_broken_bond_in_PBE0-D3(BJ)": {"ligand": "CNMe", "distances_Å": {"Ru–C": 1.992}, "bond_order": 0.66, "relaxed_force_constant_N_per_m": 226, "ligand's_intrinsic_charge_e": 0.09, "ligand's_Bader_charge_e": 0.04, "electronic_energy_to_part_the_unrelaxed_fragments_kJ_per_mol": 252, "their_relaxation_afterwards_kJ_per_mol": {"the rest": -80, "the ligand": 0}}, "ceilings_on_the_rate": {"method": "A rough ceiling, as no path was searched: the equilibrium constant, times the rate at which the two products would rejoin if every collision of hard spheres 5 Å across did so, and at most kT/h. A barrier to rejoining, a change of spin or the need to line up makes the real rate lower, perhaps by powers of ten. It's the forward rate alone, in the high-pressure limit, so a small molecule at a reactor's pressure can be far slower, and a surface far faster. The rates aren't checked against measurements, and an error of 10 kJ/mol changes one 8-fold at 300 °C. The methods share their entropies, whose error can be tenfold too, and isn't in the spread.", "200 °C": {"log10_of_the_rate_per_s": {"ωB97M-V": 1.6, "PBE0-D3(BJ)": 0.0, "r²SCAN-D4": -0.1, "ωB97M(2)": -0.2, "CCSD(T)": 1.2}, "spread_across_methods_in_powers_of_ten": 1.8, "in_ωB97M-V": {"set_by": "the products' parting", "ΔH_kJ_per_mol": 148, "log10_of_the_prefactor_of_exp(−ΔH/RT)_per_s": 18.0}}, "300 °C": {"log10_of_the_rate_per_s": {"ωB97M-V": 4.5, "PBE0-D3(BJ)": 3.2, "r²SCAN-D4": 3.1, "ωB97M(2)": 3.1, "CCSD(T)": 4.2}, "spread_across_methods_in_powers_of_ten": 1.5, "in_ωB97M-V": {"set_by": "the products' parting", "ΔH_kJ_per_mol": 147, "log10_of_the_prefactor_of_exp(−ΔH/RT)_per_s": 17.9}}, "400 °C": {"log10_of_the_rate_per_s": {"ωB97M-V": 6.6, "PBE0-D3(BJ)": 5.5, "r²SCAN-D4": 5.4, "ωB97M(2)": 5.3, "CCSD(T)": 6.3}, "spread_across_methods_in_powers_of_ten": 1.3, "in_ωB97M-V": {"set_by": "the products' parting", "ΔH_kJ_per_mol": 145, "log10_of_the_prefactor_of_exp(−ΔH/RT)_per_s": 17.9}}}, "species": [{"species": "Ru(CO)4(CNMe)", "name": "tetracarbonyl(methyl isocyanide)ruthenium", "formula": "C6H3NO4Ru", "spin": "singlet", "spins_tried": ["singlet", "triplet"], "starts_relaxed": {"by the learned potential": 38, "by DFT, until clearly higher": 5}, "in_PBE0-D3(BJ)": {"bonds_to_the_centre": [{"ligand": "CO", "count": 4, "distances_Å": {"Ru–C": 1.934}, "bond_order": 0.8, "relaxed_force_constant_N_per_m": 241, "ligand's_intrinsic_charge_e": -0.18}, {"ligand": "CNMe", "count": 1, "distances_Å": {"Ru–C": 1.992}, "bond_order": 0.66, "relaxed_force_constant_N_per_m": 226, "ligand's_intrinsic_charge_e": 0.09}], "angles_degrees": {"C–Ru–C": [89, 91, 120, 180]}, "centre's_charge_e": {"intrinsic": 0.53, "Bader": 0.73}, "dipole_moment_D": 5.84, "highest_filled_level_eV": -6.37, "orbital_gap_eV": 5.63, "zero_point_energy_kJ_per_mol": 212.1, "entropy_at_298_K_J_per_mol_K": 498, "strongest_harmonic_infrared_bands_[cm⁻¹,km/mol]": [[611, 209], [2075, 2827], [2105, 310], [2164, 829], [2323, 582]], "atoms_Å": "Ru 0.000 0.000 0.000; C 1.893 0.328 0.227; O 3.011 0.512 0.362; C -0.709 -0.396 -1.756; O -1.125 -0.638 -2.790; C -1.166 -0.031 1.543; O -1.852 -0.058 2.455; C -0.329 1.879 -0.254; O -0.524 2.989 -0.403; C 0.341 -1.945 0.262; N 0.539 -3.076 0.415; C 0.779 -4.449 0.600; H 0.337 -4.777 1.541; H 1.853 -4.635 0.625; H 0.336 -5.015 -0.220"}}, {"species": "Ru(CO)4", "name": "tetracarbonylruthenium", "formula": "C4O4Ru", "spin": "singlet", "spins_tried": ["singlet", "triplet"], "starts_relaxed": {"by the learned potential": 22, "by DFT, until clearly higher": 2}, "in_PBE0-D3(BJ)": {"bonds_to_the_centre": [{"ligand": "CO", "count": 2, "distances_Å": {"Ru–C": 1.939}, "bond_order": 0.83, "relaxed_force_constant_N_per_m": 220, "ligand's_intrinsic_charge_e": -0.02}, {"ligand": "CO", "count": 2, "distances_Å": {"Ru–C": 1.909}, "bond_order": 0.94, "relaxed_force_constant_N_per_m": 242, "ligand's_intrinsic_charge_e": -0.09}], "angles_degrees": {"C–Ru–C": [92, 141, 168]}, "centre's_charge_e": {"intrinsic": 0.21, "Bader": 0.61}, "dipole_moment_D": 0.98, "highest_filled_level_eV": -6.85, "orbital_gap_eV": 3.72, "zero_point_energy_kJ_per_mol": 86.2, "entropy_at_298_K_J_per_mol_K": 409, "strongest_harmonic_infrared_bands_[cm⁻¹,km/mol]": [[395, 57], [592, 73], [613, 57], [2081, 1860], [2114, 2172]], "atoms_Å": "Ru 0.000 0.000 0.000; C -1.089 0.712 1.438; O -1.777 1.059 2.270; C 1.419 -0.431 1.202; O 2.346 -0.505 1.862; C -0.561 1.379 -1.195; O -0.722 2.298 -1.850; C 0.827 -1.002 -1.440; O 1.247 -1.646 -2.273"}}, {"species": "CNMe", "name": "methyl isocyanide", "formula": "C2H3N", "smiles": "[C-]#[N+]C", "spin": "singlet"}], "run_times": ["search over shapes, conformers and spins, with the learned potential OrbMol-v2, 3 runs (6 to 15 atoms): 15 to 76 s each on 4 vCPUs (AMD EPYC, Intel Xeon).", "PBE0-D3(BJ) relaxations and vibrations, in the DFT code (15 atoms): 600 s on 8 vCPUs (AMD EPYC).", "single points in four functionals, with PBE0's charges and bond orders, in the DFT code (15 atoms): 183 s on 8 vCPUs (AMD EPYC).", "PBE0-D3(BJ) relaxation along soft imaginary modes, and vibrations, in the DFT code (15 atoms): 366 s on 8 vCPUs (Intel Xeon).", "PBE0-D3(BJ) relaxations and vibrations, in the DFT code, 2 runs (6 to 9 atoms): 20 to 430 s each on 4 vCPUs (AMD EPYC).", "single points in four functionals, with PBE0's charges and bond orders, in the DFT code, 3 runs (6 to 9 atoms): 32 to 379 s each on 4 vCPUs (AMD EPYC, Intel Xeon).", "PBE0-D3(BJ) relaxation along soft imaginary modes, and vibrations, in the DFT code (9 atoms): 1,158 s on 4 vCPUs (Intel Xeon).", "PBE0 single points without and with spin–orbit coupling, in the DFT code (15 atoms): 14 s on 8 vCPUs (AMD EPYC).", "CCSD(T) in a triple-zeta basis, and MP2 in a quadruple-zeta one, in the DFT code (15 atoms): 462 s on 32 vCPUs (AMD EPYC).", "PBE0 single points without and with spin–orbit coupling, in the DFT code, 2 runs (6 to 9 atoms): 3 to 28 s each on 4 vCPUs (AMD EPYC, Intel Xeon).", "CCSD(T) in a triple-zeta basis, and MP2 in a quadruple-zeta one, in the DFT code (9 atoms): 117 s on 16 vCPUs (AMD EPYC).", "CCSD(T) in a triple-zeta basis, and MP2 in a quadruple-zeta one, in the DFT code (6 atoms): 10 s on 4 vCPUs (AMD EPYC).", "PBE0-D3(BJ) single points of the two unrelaxed fragments, in the DFT code (9 atoms): 40 s on 4 vCPUs (AMD EPYC)."]}